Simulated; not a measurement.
{"formula": "NbZn15", "space_group": "P-6m2", "property": "orbital make-up of the electronic states", "method": {"name": "r²SCAN, with Löwdin's projections of the states", "program": "our DFT code", "known_error": "In our tests on 61 crystals, our DFT code and VASP agreed within 0.05 eV on a centre and 1 point on a share nine times in ten, but another choice of orbitals often changes a share by 10 to 60% of itself, and typically moves a centre by 0.1 eV, or by 0.3 for an early metal's d and 0.7 for a metal's p."}, "notes": ["Our DFT code projects the states on free atoms' orbitals, made orthogonal by Löwdin's method, and our own script averages over energy, so counts and shares are approximate.", "A shell's centre is the mean energy of the middle 80% of its filled states, over all its element's atoms, and its marks are the means around their 10% and 90% points. Its count includes its share of the bonds, so a formally empty shell has one too.", "In our tests against measurement (in arXiv:1505.05245 and arXiv:2007.11150), r²SCAN put the d states of Zn and Cd 1.6 to 3.2 eV too high.", "Energies are from the Fermi level, and states are counted down to −17 eV. A shell may have gaps between its marks, so its centre is a mean and needn't be a level. Weight in a distant band can pull a mark far out, and the centre too.", "Densities of states are of both spins, and are converged to about 5%, except beside narrow peaks and in dips. Those at the Fermi level are averaged over about 0.1 eV, so beside a steep edge they take in its tail."], "caution": "Some of these results are doubtful; see the notes after them.", "structure": {"cell": {"a": 5.579, "c": 8.624}, "sites": [["Nb", "1a", 0, 0, 0], ["Zn", "1b", 0, 0, 0.5], ["Zn", "2h", "1/3", "2/3", 0.2457], ["Zn", "3j", 0.5026, 0.4974, 0], ["Zn", "3k", 0.4978, 0.5022, 0.5], ["Zn", "6n", 0.8332, 0.1668, 0.2552]], "relaxed_in": "r²SCAN", "starting_structure": "a calculated one from the Alexandria database"}, "values": {"filled_shells": {"Nb 4d": {"electrons_per_atom": 5.5, "centre_eV": -2.03, "lower_mark_eV": -6.2, "upper_mark_eV": -0.4}, "Zn 3d": {"electrons_per_atom": 10.0, "centre_eV": -7.95, "lower_mark_eV": -8.7, "upper_mark_eV": -7.4}}, "states_at_the_fermi_level_per_eV_per_atom": 0.4, "mean_states_per_eV_per_atom_in_ranges_from_the_fermi_level": {"−1.5 to 0 eV": 0.29, "−0.3 to 0 eV": 0.31, "0 to 0.3 eV": 0.4, "0 to 1.5 eV": 0.31}, "shares_at_the_fermi_level_percent": {"Nb 4d": 27, "Zn 3d": 3, "the rest": 71}, "states_at_the_fermi_level_per_eV_per_atom_of_its_element": {"Nb 4d": 1.71, "Zn 3d": 0.012}}, "ground_state": {"method": "r²SCAN", "program": "our DFT code", "energy_above_hull_meV_per_atom": 61, "magnetic_order": "none"}, "notes_on_the_results": {"notes": ["Within 1.5 eV of the Fermi level the density of states, per eV and atom and averaged over about 0.1 eV, is highest (0.44) at −1.20 eV. It stays above half of that from −2.88 to −0.98 eV, which reaches beyond those 1.5 eV. Within 1.5 eV of the Fermi level it is lowest (0.16) at +1.45 eV.", "The rest of the states lies in shells that aren't named, such as most elements' outer s, or in no orbital, as between the atoms. At the Fermi level it is so large that the named shells are a poor description. Most metals' empty p shells aren't projected on, so their neighbours' counts and shares take in part of that weight."]}, "run_times": {"this_property": ["Our DFT code, r²SCAN single point with density of states (16 atoms, 256 k-points, 1,568-point k-mesh for the density of states): 39 s on 16 vCPUs (AMD EPYC)."]}}